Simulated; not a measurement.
{"formula": "Ge3F8", "space_group": "P2_1/c", "property": "band gap", "method": {"name": "HSE06, without phonons or spin–orbit coupling, but for the values that name the coupling", "program": "dft", "known_error": "In our tests on ten ionic halides to which it gave 4 to 6 eV, HSE06 was 1.1 to 2.6 eV narrower than the measured band gap."}, "notes": ["HSE06's band edges were sought on its k-mesh, at points where the ground state's bands lie at or near their edges, and where its own levels pointed to a narrower gap. So a place that symmetry doesn't fix is usually taken from those bands, and is only rough.", "Coordinates of k are in the reciprocal axes of the conventional cell."], "structure": {"cell": {"a": 4.86, "b": 5.039, "c": 12.605, "beta": 111.89}, "sites": [["Ge", "2a", 0, 0, 0], ["Ge", "4e", 0.3747, 0.0926, 0.3317], ["F", "4e", 0.0158, 0.5602, 0.3623], ["F", "4e", 0.219, 0.6952, 0.0584], ["F", "4e", 0.3317, 0.1867, 0.0375], ["F", "4e", 0.4127, 0.0799, 0.752]], "relaxed_in": "r²SCAN+rVV10", "starting_structure": "a calculated one from the Materials Project"}, "values": {"band_gap_eV": 5.87, "gap_type": "indirect, but nearly direct", "valence_top_at": "near k = (0.34, 0, −0.74)", "conduction_bottom_at": "near k = (0.34, 0, −0.58)", "least_direct_gap_eV": 5.89, "least_direct_gap_at": "near k = (0.35, 0, −0.64)", "band_gap_with_spin_orbit_eV": 5.87}, "ground_state": {"method": "r²SCAN+rVV10", "program": "dft", "energy_above_hull_meV_per_atom": 0, "band_gap_eV": 5.02, "magnetic_order": "none"}, "notes_on_the_results": {"notes": ["At their nearest, the two edges' k-points lie 0.09 Å⁻¹ apart.", "Spin–orbit coupling doesn't change the gap in r²SCAN on this structure, and so is taken not to change HSE06's."]}, "run_times": {"this_property": ["HSE06 single point with band energies (22 atoms, 18 k-points, bands at 5 k-points): 50 s on 16 vCPUs (AMD EPYC).", "r²SCAN single point (22 atoms, 32 k-points): 10 s on 4 vCPUs (Intel Xeon 6975P-C).", "r²SCAN single point (22 atoms, 128 k-points): 3 s on one H100 GPU.", "r²SCAN single point with band energies (22 atoms, 32 k-points, bands at 91 k-points): 6 s on 16 vCPUs (AMD EPYC 9R45).", "r²SCAN single point with band energies (22 atoms, 32 k-points, bands at 63 k-points): 3 s on one H100 GPU.", "r²SCAN single point with band energies (22 atoms, 32 k-points, bands at 27 k-points): 17 s on 4 vCPUs (AMD EPYC 9R14).", "r²SCAN+SOC single point with band energies (22 atoms, 32 k-points, with a search for the band edges): 9.1 min on 16 vCPUs (AMD EPYC).", "Together these used 2.7 vCPU-hours and 6 s of an H100.", "Of these, the runs added for a study of the band edges with spin–orbit coupling used 2.5 vCPU-hours and 6 s of an H100."]}}